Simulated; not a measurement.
{"formula": "Y2Si2O7", "space_group": "P2_1/m", "property": "point defect", "of": {"defect": "Pm on Y's site"}, "method": {"name": "HSE06 supercell at one k-point, with the atoms held where r²SCAN left them after a search in PBEsol, and corrected for its size, with the 4f electrons of Pm held in the core, as many as Pm³⁺ has", "program": "VASP 6.6.1, with our DFT code for the band gap and the permittivities, and pydefect 0.10.1 for the correction", "known_error": "This sort of defect wasn't checked systematically, but donors' levels deeper than 0.1 eV were 0.3 eV from measured ones on average, and anion vacancies' 0.5 eV; any level at which the 4f shell of Pm gains or loses an electron is missing, and so is any charge that needs one."}, "notes": ["Charges from +2 to −2 were calculated, in a supercell of 66 atoms whose images lie 9.5 Å apart. There, at one mean-value k-point, away from Γ, VASP relaxed 17 defect structures with PBEsol, and then, with r²SCAN, the best at each charge that the defect held. A relaxation stops, often at its first step in the second functional, once it is predicted to gain under 4 meV more in the first or 8 meV in the second, and that gain is counted. One that runs out of steps may have up to 50 meV left. The size correction (after Kumagai and Oba) uses a static permittivity of 8.8 to 10.1 by axis.", "An electron that might trap itself beside it wasn't sought.", "The remaining notes are on the crystal's structure and ground state.", "A real form can lie above another if it is made at high pressure or temperature. DFT can also misrank two forms, as r²SCAN puts rutile above anatase, and hcp Co above bcc.", "The gap in r²SCAN is typically 20 to 30% too narrow, by our tests."], "caution": "Some of these results are doubtful; see the notes after them.", "values": {"stable_charges": null, "transition_levels": null}, "structure": {"cell": {"a": 5.039, "b": 8.074, "c": 7.342, "beta": 108.82}, "sites": [["Y", "4f", 0.2296, 0.0079, 0.2521], ["Si", "2e", 0.1532, 0.25, 0.5732], ["Si", "2e", 0.7131, 0.25, 0.1326], ["O", "2e", 0.4279, 0.25, 0.1856], ["O", "2e", 0.9288, 0.25, 0.6872], ["O", "2e", 0.9897, 0.25, 0.3354], ["O", "4f", 0.2173, 0.5847, 0.9663], ["O", "4f", 0.3305, 0.0805, 0.5934]], "relaxed_in": "r²SCAN", "starting_structure": "a calculated one from the Materials Project"}, "ground_state": {"method": "r²SCAN", "program": "our DFT code", "energy_above_hull_meV_per_atom": 6, "magnetic_order": "none"}, "notes_on_the_results": {"notes": ["VASP then ran HSE06 on four of the defect's structures and on the perfect cell, with the atoms held. Those are the states that were stable in r²SCAN or might become so, and the hybrid hasn't tested any other charge. The valence-band top is the perfect cell's highest level, moved by r²SCAN's step from its k-point to the true top, and the gap of 7.1 eV is HSE06's by our DFT code.", "Its levels in HSE06 aren't settled, since the study in r²SCAN, with self-interaction taken out, traps a hole on it, and the hybrid binds it less than that study does, and by under 0.6 eV if at all, on a structure from that study.", "Counting from the valence-band top, the study from r²SCAN's energies, in the same gap, has (+1/0) at 1.04 eV; (0/−2) at 5.64 eV. That study's energy at a charge of +1 isn't plain r²SCAN's, whose self-interaction tends to spread a carrier. The trapped hole's energy is taken from its orbital, as calculated in the same structure without that carrier. Not all of that study's levels are settled.", "These further numbers aren't settled. By HSE06's own states, at +1, 0, −1 and −2, (+1/0) lies 0.27 eV above the valence-band top, and (0/−2) lies 1.38 eV below the conduction-band bottom.", "The remaining notes are on the crystal's structure and ground state.", "The crystal lies 6 meV per atom above another structure of this formula, a measured one (COD 2013549) in space group C2/m."]}, "run_times": {"this_property": ["Our DFT code, r²SCAN single point (22 atoms, 36 k-points): 6 s on 4 vCPUs (AMD EPYC 9R45).", "Our DFT code, HSE06 single point with band energies (22 atoms, 24 k-points, bands at 1 k-point): 43 s on 16 vCPUs (AMD EPYC).", "Our DFT code, r²SCAN single point with band energies (22 atoms, 72 k-points, bands at 4 k-points): 31 s on 4 vCPUs (Intel Xeon Platinum 8259CL).", "Our DFT code, r²SCAN DFPT Γ-point phonons, permittivity and Born charges with their ground state (22 atoms, 36 k-points, further k-points of its own for the field's response): 3.3 min on 4 vCPUs (Intel Xeon Platinum 8259CL).", "pydefect, finite-size charge corrections, 26 runs: 2 to 4 s each on 4 vCPUs (AMD EPYC), summing to 74 s.", "Its runs, timed or not, include those on the perfect crystal, and the semilocal search for the defect's structures."]}}